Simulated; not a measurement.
{"fragment": "COOH", "formula": "CHO2", "face": "NbSi₂(10-12)", "about": "Part of a network of reactions for the thermal atomic layer deposition of NbSi2 on itself. The slab was cut from the crystal at rev-vdW-DF2's lattice (a = 4.810, c = 6.607 Å), and is 7.6 Å thick, with its lowest 52% of atoms held and Si outermost. In rev-vdW-DF2 it had the lowest surface energy, by only 1 to 3%, of 24 endings of 6 low-index faces that aren't polar, each in its smallest cell, at chemical potentials midway between those of the film's equilibria with its two neighbouring solids. In rev-vdW-DF2's tests of this slab with Cl, CO and an adatom, a finer k-mesh than the energies' moved an energy of adsorption by up to 0.006 eV (0.5%), a wider cell (where the site was the same) by 0.01 eV (1.0%), and more held layers by 0.03 eV (2.5%), where the percentages are of those energies' mean size.", "method": "Plane-wave PAW DFT. rev-vdW-DF2 made the structures and vibrations, from starts that learned potentials proposed, and r²SCAN+rVV10, optB88-vdW and RPBE are single points on those structures. optB88-vdW is close kin to rev-vdW-DF2, so their agreement shows little, and RPBE has no dispersion, so it binds large fragments too weakly. A star marks what is adsorbed. Each fragment is alone in its cell on a clean face, where a film that grows is crowded and rough. Energies are electronic, with no zero-point energy unless they say so. The slab is Nb27Si60, with its lowest 45 atoms held, in a cell of 1.53 nm² by 25 Å, with a dipole correction. Its k-mesh is 2×2 shifted for structures and 3×3 shifted for energies, which are extrapolated from a Gaussian smearing of 0.2 eV. Each energy had a search for lower electronic states. rev-vdW-DF2's also tested for a magnet, and the other methods have spin only where it found one. Free molecules and solids were relaxed in rev-vdW-DF2 too, in cells and meshes of their own, and each method has one cutoff for them and the slab. Atoms count as bonded within 1.22 times the sum of their covalent radii plus 0.1 Å, and hollows of different stacking aren't told apart. Wavenumbers are with the slab held still, so by the reduced mass the stretch of a bond to one of its atoms is too low, by up to about half where that atom is much the lighter.", "search": "The learned potential PET-MAD relaxed 112 starts, which were made by docking it at random sites. It then tried 64 changes to the lowest. Another learned potential relaxed 144 more starts. DFT relaxed 5 of the proposed structures.", "known_errors": ["Against 9 binding energies of H, O and small molecules on Ru, Rh and Ir, derived from measurements, the mean absolute error was 0.33 eV (29% of the mean size) in rev-vdW-DF2, 0.49 (43%) in r²SCAN+rVV10, 0.33 (29%) in optB88-vdW and 0.29 (25%) in RPBE. In rev-vdW-DF2, all of them were too strong. RPBE's error is mostly that of NH₃ and two alkanes, which it binds too weakly or not at all. In rev-vdW-DF2, 7 differences between them of over 0.2 eV (0.61 on average) were 25% off, and 100% had the right sign. So rev-vdW-DF2 missed our pass mark (0.2 eV and 25%, with differences under 50% off and 85% right in sign). Trends between faces are barely tested. No measured case had a halogen, a precursor or a large ligand, or was on Mo or a compound.", "A random 75 early fragments were searched again, about three times as hard and from another seed. In rev-vdW-DF2 that found a state over 0.1 eV lower (3% of a mean formation energy) in 6 of them, by at most 0.8 eV. The larger ones among them had had about 50 to 65 starts on PET-MAD, where later ones have 112."], "first_starts_that_became_something_else_on_PET-MAD": {"CO* + OH*": 11}, "formation_energy_eV": {"reaction": "2 H2O(g) + CH4(g) → COOH* + 3.5 H2(g)", "rev-vdW-DF2": 1.22, "r²SCAN+rVV10": 1.41, "optB88-vdW": 1.14, "RPBE": 2.09, "range": "0.95 eV, 65% of their mean size (0.27 eV without RPBE)", "signs": "agree"}, "in_rev-vdW-DF2": {"bonded": "O to 1 Si; C to 1 Nb", "bonds_to_the_slab_Å": {"O1–Si(s)": [1.76], "C2–Nb(s)": [2.25]}, "own_bonds_Å": {"O1–C2": 1.32, "C2–O3": 1.33, "O3–H4": 0.98}, "bader_charge_e": -0.88, "bader_charges_e": {"O1": -1.33, "C2": 0.97, "O3": -1.09, "H4": 0.57}, "work_function_eV": {"clean": 4.98, "with_it": 4.96}, "d_band_centre_of_the_bonded_atoms_when_clean_eV": 0.61, "largest_move_of_a_slab_atom_Å": 0.2, "poses_and_their_eV_above_it_on_the_structures_mesh": [["O to 1 Si; C to 1 Nb", 0.0], ["O to 1 Si; C to 1 Nb", 0.11], ["O to 1 Nb; C to 1 Si", 0.12], ["O to 1 Nb; C to 1 Si", 0.19], ["O to 1 Si; C to 1 Nb and 1 Si", 0.47]], "structure_Å": "O1 0.00 0.00 1.15; C2 -0.45 -1.22 0.94; O3 -0.83 -1.77 2.08; H4 -1.17 -2.67 1.88; Si(s) 0.48 0.59 -0.43; Nb(s) -0.43 -2.08 -1.14"}, "run_times": ["a search for a fragment's poses with the learned potential PET-MAD (91 atoms): 603 s on 16 vCPUs (AMD EPYC).", "relaxations with a learned potential, and not DFT (91 atoms): 23 s on one shared H100.", "rev-vdW-DF2 relaxation of a slab, 6 runs (87 to 91 atoms): 33 to 166 s each on 16 vCPUs (AMD EPYC).", "rev-vdW-DF2 single point on a slab, with a search for lower electronic states, 3 runs (87 to 91 atoms): 16 to 579 s each on 16 vCPUs (AMD EPYC, Intel Xeon).", "r²SCAN+rVV10 single point on a slab, with a search for lower electronic states, 2 runs (87 to 91 atoms): 89 to 148 s each on 16 vCPUs (AMD EPYC).", "optB88-vdW single point on a slab, with a search for lower electronic states, 2 runs (87 to 91 atoms): 48 s each on 16 vCPUs (AMD EPYC).", "RPBE single point on a slab, with a search for lower electronic states, 2 runs (87 to 91 atoms): 24 to 39 s each on 16 vCPUs (AMD EPYC).", "rev-vdW-DF2 force constants of an adsorbate by finite differences in the DFT code (91 atoms): 976 s on 16 vCPUs (Intel Xeon)."]}